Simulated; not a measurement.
{"title": "an adsorbed MoO taking F from the terrace, and leaving as MoOF, on Mo(110) with 4 F on the cell's terrace", "sort": "a metal adatom's uptake of a ligand, and its desorption", "process": "chemical etching, by neutral molecules or atoms in a vacuum, with no ions, light or solvent", "equation": "*MoO + *F → MoOF(g)", "notation": "A star marks an atom or group that is bound to the metal, and (g) one molecule in the gas. The adatom is written with every ligand that touches it, whether or not that also touches the terrace.", "surface": "Mo(110), with one Mo adatom as *MoO, and 4 further F on the terrace in each cell (3.6 per nm²). A learned potential relaxed 240 arrangements, and DFT 3 of the lowest that have just those ligands on the adatom, a further F near it and a whole terrace. The lowest that kept those ligands and the terrace in DFT began the search for paths. But the energies count from a form that r²SCAN+rVV10 puts about 0.12 eV lower. It came from a later check, which compared the minima that DFT had already met with any new ones that a learned potential proposed and DFT relaxed, with the further F at any distance. Another may be lower still.", "series": [{"series": "A metal's adatom takes a ligand from the terrace and desorbs (the element that it takes: F; the atoms of that element that it already has: 0; its other ligands, which are O atoms: 1; the atoms of that element on the cell's terrace: 4)", "what_changes": "the metal and its face", "here": "Mo on Mo(110)"}, {"series": "A metal's adatom takes a ligand from the terrace and desorbs (the metal and its face: Mo on Mo(110); the atoms of that element that it already has: 0; its other ligands, which are O atoms: 1; the atoms of that element on the cell's terrace: 4)", "what_changes": "the element that it takes", "here": "F"}, {"series": "A metal's adatom takes a ligand from the terrace and desorbs (the metal and its face: Mo on Mo(110); the element that it takes: F; its other ligands, which are O atoms: 1; the atoms of that element on the cell's terrace: 4)", "what_changes": "the atoms of that element that it already has", "here": 0}, {"series": "A metal's adatom takes a ligand from the terrace and desorbs (the metal and its face: Mo on Mo(110); the element that it takes: F; the atoms of that element that it already has: 0; the atoms of that element on the cell's terrace: 4)", "what_changes": "its other ligands, which are O atoms", "here": 1}, {"series": "A metal's adatom takes a ligand from the terrace and desorbs (the metal and its face: Mo on Mo(110); the element that it takes: F; the atoms of that element that it already has: 0; its other ligands, which are O atoms: 1)", "what_changes": "the atoms of that element on the cell's terrace", "here": 4}], "method": {"slab": "The slab was cut from the bulk crystal, with 4 atomic layers. The lowest 2 are held at the bulk's places. For this record DFT relaxed all but the 32 held atoms of the slab's 70 (Mo₆₅OF₄), in a periodic cell of 10.89 by 10.89 Å at 109° (1.12 nm²) that is 22.5 Å high.", "dft": "Plane-wave PAW DFT, with a cutoff of 570 eV (around which the plane waves fade out), a 3×3 mesh of k-points centred on Γ, Gaussian smearing of 0.2 eV and a dipole correction. Each gas is one molecule in a box, at the same cutoff. Structures were converged on r²SCAN+rVV10's own forces, to 0.03 eV/Å unless a doubt says otherwise, by our optimiser, in which a learned potential only chooses the next point. Each energy is then a single point with a search for lower electronic states, magnetic ones included. The values in rev-vdW-DF2 and RPBE are such single points on r²SCAN+rVV10's structures, and not those methods' own minima or saddles. RPBE has no dispersion term, so can put a state that dispersion binds, as it does a large adsorbed molecule, far too high.", "search": "Paths were searched with the potential PET-MAD (PET-MAD-S 1.6, learned from r²SCAN without spin), with D3(BJ) added. From 2 choices of reacting atoms it relaxed 380 poses with the bonds half made, tried to climb from 6 of them to saddles, and drove the bonds from 40 other starts, and found 45 paths, repeats included. The choices were of these sorts: with F pulled along the terrace; with F pulled off the terrace. 4 of the lowest paths were then tried in DFT. Each saddle has a negative curvature in DFT, and was followed down on both sides. A lower path, or another reaction altogether, may exist. Beside those counts, a second search from 46 new starts, with another learned potential, offered DFT two further paths. A further search with the first potential set a terrace's F down all around the group, and pulled it in from 6 places where it came to rest. That gave no path, or none that looked clearly better, for DFT to follow. The path from those searches leaves out a move of over 1 Å on the terrace. So a learned potential tried 247 hops, turns and uptakes, in search of a whole route, with any minima that the terrace's symmetry or an exchange of like atoms relates taken as one. DFT sized 1 route, by a few steps of relaxation at new minima, and across the proposed modes of new saddles. The record gives the best that DFT then followed, with each saddle converged and followed down on both sides. ", "zero_point_terms": "They are harmonic, from the vibrations of 7 atoms at and around the reacting bonds, with all the others held.", "warnings": "The optimiser's points go through the program's interface for dynamics, which can warn of a trajectory's energy whenever the search jumps to an unrelated structure. A real change of electronic state at a given structure shows against its single point, and is then listed as a doubt."}, "known_errors": ["This sort of step hasn't been checked against measurements. In a related check of 14 measured bonds of H, O, Cl and I atoms to metals, r²SCAN+rVV10 overbound by a mean 12% (28% in the four with a halogen), where RPBE erred by 5%.", "In 25 such steps whose site and path were searched again, from other seeds and harder, the barrier moved by a mean 0.09 eV (16%). It fell by 0.1 to 0.2 eV in four, and rose by 0.1 to 0.5 eV in six. ", "Energies are electronic ones, extrapolated to no smearing, with no zero-point, thermal or entropy terms and no spin–orbit coupling. They hold for this slab and coverage, and the slab's size wasn't varied for this case.", "The adatom stands for one that a step edge, an ion or earlier etching has supplied, and the cost of making it isn't included. Real metals often etch through a thicker reacted layer, or as dimers and trimers, which weren't calculated."], "doubts": ["The leaving molecule has an open shell, for which semilocal DFT without spin–orbit coupling is less sure. That bears only on the energies to the gas."], "reacting_bonds": {"mechanism_searched": "The adatom binds one more F, which may also stay bound to the terrace. The path ends at the adsorbed MoOF, if that has a minimum, and the desorption is then given only as an energy.", "bonds_to_form": ["Mo65–F67"], "bonds_free_to_break_or_stay": ["Mo57–F67", "Mo58–F67", "Mo62–F67"]}, "outcome": "One saddle was found on the path. The step's largest rise is from the path's end to the products apart. At the path's end the new ligand is on 1 terrace atom.", "values": [{"quantity": "barrier", "definition": "The energy of the saddle less that of the surface before the step.", "eV": {"r²SCAN+rVV10": 0.44, "rev-vdW-DF2": 0.3, "RPBE": 0.19}, "agreement": "The slab's 2 methods with dispersion span 0.14 eV, or 32% of r²SCAN+rVV10's value.", "zero_point_term_to_add_eV": {"r²SCAN+rVV10": -0.02}}, {"quantity": "reverse barrier", "definition": "The energy of the saddle less that of the path's end.", "eV": {"r²SCAN+rVV10": 0.61, "rev-vdW-DF2": 0.59, "RPBE": 0.58}, "agreement": "The slab's 2 methods with dispersion span 0.02 eV, or 3% of r²SCAN+rVV10's value.", "zero_point_term_to_add_eV": {"r²SCAN+rVV10": -0.02}}, {"quantity": "largest rise", "definition": "Each method's own largest rise from one state to a later one, between the reactants and the products, among the states that it calculated. In r²SCAN+rVV10 it's from the path's end to the products apart.", "eV": {"r²SCAN+rVV10": 5.53, "rev-vdW-DF2": 5.47, "RPBE": 4.08}, "agreement": "The slab's 2 methods with dispersion span 0.06 eV, or 1% of r²SCAN+rVV10's value.", "zero_point_term_to_add_eV": {"r²SCAN+rVV10": -0.04}}, {"quantity": "reaction energy", "definition": "The energy of the products apart less that of the surface before the step. It's negative where the step releases energy. The surface after is the lowest of 3 relaxed forms.", "eV": {"r²SCAN+rVV10": 5.36, "rev-vdW-DF2": 5.18, "RPBE": 3.69}, "agreement": "The slab's 2 methods with dispersion agree on the sign, and span 0.18 eV, or 3% of r²SCAN+rVV10's value. RPBE, without dispersion, has the same sign as r²SCAN+rVV10.", "zero_point_term_to_add_eV": {"r²SCAN+rVV10": -0.04}}, {"quantity": "reaction energy before anything leaves", "definition": "The energy of the path's end less that of the surface before the step. The path's end may not be the adsorbed product's lowest form.", "eV": {"r²SCAN+rVV10": -0.17, "rev-vdW-DF2": -0.29, "RPBE": -0.39}, "agreement": "The slab's 2 methods with dispersion agree on the sign, and span 0.12 eV, or 71% of r²SCAN+rVV10's value. RPBE, without dispersion, has the same sign as r²SCAN+rVV10.", "zero_point_term_to_add_eV": {"r²SCAN+rVV10": 0.0}}, {"quantity": "desorption energy of what leaves", "definition": "The energy of the products apart less that of the path's end. It includes the surface's relaxation afterwards, and no barrier to it was searched for. The path's end may not be the adsorbed product's lowest form.", "eV": {"r²SCAN+rVV10": 5.53, "rev-vdW-DF2": 5.47, "RPBE": 4.08}, "agreement": "The slab's 2 methods with dispersion agree on the sign, and span 0.06 eV, or 1% of r²SCAN+rVV10's value. RPBE, without dispersion, has the same sign as r²SCAN+rVV10.", "zero_point_term_to_add_eV": {"r²SCAN+rVV10": -0.04}}, {"quantity": "reaction energy to the lowest adsorbed product found", "definition": "The energy of the lowest adsorbed product of a separate search, to which no path is given, less that of the surface before the step. In it the adatom is on 4 terrace atoms, and has F at 1.87 Å (clear of the terrace) and O at 2.05 Å (on 3 terrace atoms).", "eV": {"r²SCAN+rVV10": -0.41, "rev-vdW-DF2": -0.55, "RPBE": -0.8}, "agreement": "The slab's 2 methods with dispersion agree on the sign, and span 0.14 eV, or 34% of r²SCAN+rVV10's value. RPBE, without dispersion, has the same sign as r²SCAN+rVV10."}, {"quantity": "desorption energy from the lowest adsorbed product found", "definition": "The energy of the products apart less that of this adsorbed product. No barrier to it was searched for.", "eV": {"r²SCAN+rVV10": 5.77, "rev-vdW-DF2": 5.73, "RPBE": 4.49}, "agreement": "The slab's 2 methods with dispersion agree on the sign, and span 0.04 eV, or 1% of r²SCAN+rVV10's value. RPBE, without dispersion, has the same sign as r²SCAN+rVV10."}], "rate_constants": {"about": "log₁₀ of rates in s⁻¹ over one saddle at one site, by harmonic transition-state theory. Each takes its method's energies, and r²SCAN+rVV10's quantum vibrations of the atoms that the zero-point terms cover, with those under 50 cm⁻¹ raised to that. The spread is that of the methods with dispersion. It isn't the whole error, since tunnelling, other paths, anharmonic motion and the other atoms' entropy are left out. None is given where a barrier is too low for the theory, or from a molecule that the method binds by under 3kT. They haven't been checked against measurements, and aren't rates of growth or etching.", "tables": [{"of": "From the surface before the step over the saddle. The products lie above this saddle, so the whole step can be far slower.", "rates": [{"celsius": 25, "log10_per_second": {"r²SCAN+rVV10": 5.8, "rev-vdW-DF2": 8.2, "RPBE": 10.0}, "spread_in_decades": 2.4}, {"celsius": 250, "log10_per_second": {"r²SCAN+rVV10": 9.0, "rev-vdW-DF2": 10.3, "RPBE": 11.4}, "spread_in_decades": 1.3}, {"celsius": 600, "log10_per_second": {"r²SCAN+rVV10": 10.6, "rev-vdW-DF2": 11.4, "RPBE": 12.1}, "spread_in_decades": 0.8}]}, {"of": "Backwards from the path's end over the saddle.", "rates": [{"celsius": 25, "log10_per_second": {"r²SCAN+rVV10": 2.8, "rev-vdW-DF2": 3.1, "RPBE": 3.3}, "spread_in_decades": 0.3}, {"celsius": 250, "log10_per_second": {"r²SCAN+rVV10": 7.2, "rev-vdW-DF2": 7.4, "RPBE": 7.5}, "spread_in_decades": 0.2}, {"celsius": 600, "log10_per_second": {"r²SCAN+rVV10": 9.5, "rev-vdW-DF2": 9.6, "RPBE": 9.7}, "spread_in_decades": 0.1}]}]}, "notes": ["In the surface after the step the other adsorbed F atoms are in the lowest arrangement that was relaxed for this record, so the energies to the gas include their rearranging."], "states": {"about": "All of these are r²SCAN+rVV10's, unless a key names another method. An atom's number is its place in the cell, and a bonded neighbour is any atom within about 1.3 times the sum of the covalent radii, which at a saddle can be a mere contact. Energies count from the surface before the step, with any arriving gas far away. An imaginary wavenumber is from DFT's curvature along a direction that the optimiser's model gave, so its size is a lower limit. Atoms' moments are Hirshfeld's. Where a molecule has no bound empty level, its LUMO is a state of its box. A d band's centre is taken from 10 eV below the Fermi level to 5 eV above. The dipole is the whole cell's, and is positive where its positive end is on top.", "in_order": [{"state": "the surface before the step", "is": "a minimum", "energy_eV": 0.0, "lengths_Å": {"Mo65–F67": 3.48, "Mo57–F67": 2.31, "Mo58–F67": 2.11, "Mo62–F67": 2.31}, "bonded_neighbours_Å": {"Mo57": "F67 2.31, 10 Mo at 2.52 to 3.21", "Mo58": "F67 2.11, F69 2.27, 10 Mo at 2.49 to 3.23", "Mo62": "F67 2.31, 11 Mo at 2.66 to 3.19", "Mo65": "O66 2.09, Mo61 2.39, Mo50 2.44, Mo62 2.80, Mo49 2.89", "F67": "Mo58 2.11, Mo62 2.31, Mo57 2.31"}, "bader_charges_e": {"Mo57": 0.14, "Mo58": 0.35, "Mo62": 0.24, "Mo65": 0.27, "F67": -0.75}, "work_function_eV": 4.23, "d_band_centres_from_the_fermi_level_eV": {"Mo57": -0.38, "Mo58": -0.46, "Mo62": -0.35, "Mo65": -0.24}, "dipole_e_Å": 0.36}, {"state": "the path's start", "is": "a minimum", "energy_eV": 0.0, "lengths_Å": {"Mo65–F67": 3.48, "Mo57–F67": 2.31, "Mo58–F67": 2.11, "Mo62–F67": 2.31}}, {"state": "the saddle", "is": "a saddle", "energy_eV": 0.44, "lengths_Å": {"Mo65–F67": 2.38, "Mo57–F67": 2.92, "Mo58–F67": 2.5, "Mo62–F67": 2.17}, "angles_deg": {"Mo57–F67–Mo65": 90, "Mo58–F67–Mo65": 134, "Mo62–F67–Mo65": 67}, "imaginary_wavenumber_per_cm": 146, "bonded_neighbours_Å": {"Mo57": "10 Mo at 2.55 to 3.18", "Mo58": "F69 2.27, F67 2.50, 10 Mo at 2.51 to 3.23", "Mo62": "F67 2.17, 11 Mo at 2.52 to 3.18", "Mo65": "O66 1.99, Mo61 2.37, Mo62 2.52, Mo50 2.58, Mo49 3.16, F67 2.38", "F67": "Mo62 2.17, Mo65 2.38, Mo58 2.50"}, "bader_charges_e": {"Mo57": 0.04, "Mo58": 0.27, "Mo62": 0.31, "Mo65": 0.54, "F67": -0.76}, "work_function_eV": 4.42, "dipole_e_Å": 0.24, "other_bonds_since_the_reactants": "Mo54–O66 parted"}, {"state": "the path's end", "is": "a minimum", "energy_eV": -0.17, "lengths_Å": {"Mo65–F67": 1.99, "Mo57–F67": 3.83, "Mo58–F67": 3.69, "Mo62–F67": 2.29}, "bonded_neighbours_Å": {"Mo57": "10 Mo at 2.58 to 3.14", "Mo58": "F69 2.27, 10 Mo at 2.58 to 3.19", "Mo62": "F67 2.29, 11 Mo at 2.63 to 3.24", "Mo65": "F67 1.99, O66 2.10, Mo50 2.38, Mo61 2.46, Mo62 2.70, Mo49 3.05", "F67": "Mo65 1.99, Mo62 2.29"}, "bader_charges_e": {"Mo57": -0.01, "Mo58": 0.15, "Mo62": 0.29, "Mo65": 0.63, "F67": -0.72}, "work_function_eV": 4.51, "dipole_e_Å": 0.19}, {"state": "the surface after the step", "is": "a minimum", "bonded_neighbours_Å": {"Mo57": "F70 2.12, 10 Mo at 2.55 to 3.17", "Mo58": "F70 2.30, 10 Mo at 2.58 to 3.16", "Mo62": "10 Mo at 2.64 to 3.15"}, "bader_charges_e": {"Mo57": 0.21, "Mo58": 0.15, "Mo62": -0.06}, "work_function_eV": 4.74, "dipole_e_Å": 0.06}, {"state": "the leaving gas", "is": "a molecule of MoOF", "lengths_Å": {"Mo65–F67": 1.88}, "bonded_neighbours_Å": {"Mo65": "O66 1.68, F67 1.88", "F67": "Mo65 1.88"}, "bader_charges_e": {"Mo65": 1.51, "F67": -0.68}, "moments_muB": {"molecule": 3.0, "Mo65": 2.99}, "homo_lumo_gap_eV": {"r²SCAN+rVV10": 1.99}}]}, "structures": {"about": "Positions in Å of the reacting groups and the atoms that hold them, with the vacuum along +z. The minima and saddles are r²SCAN+rVV10's. The slab is periodic in its plane, so two bonded atoms may be printed a cell apart.", "the path's start": "Mo49 3.70 5.04 12.68; Mo50 2.67 7.76 12.57; Mo54 5.35 7.73 12.71; Mo57 -1.65 5.09 12.64; Mo58 -2.82 7.76 12.71; Mo61 1.00 5.12 12.60; Mo62 0.01 7.66 12.72; Mo65 1.84 6.41 14.43; O66 3.86 6.71 13.95; F67 -1.60 6.83 14.15", "the saddle": "Mo49 3.61 5.10 12.75; Mo50 2.69 7.71 12.64; Mo54 5.42 7.78 12.61; Mo57 -1.73 5.04 12.57; Mo58 -2.71 7.78 12.76; Mo61 0.90 5.04 12.52; Mo62 -0.04 7.73 12.64; Mo65 1.27 6.45 14.38; O66 3.25 6.40 14.26; F67 -1.02 7.13 14.48", "the path's end": "Mo49 3.69 5.04 12.67; Mo50 2.69 7.78 12.55; Mo54 5.34 7.74 12.72; Mo57 -1.73 5.07 12.57; Mo58 -2.79 7.69 12.66; Mo61 0.96 5.14 12.61; Mo62 -0.08 7.70 12.74; Mo65 1.74 6.62 14.41; O66 3.80 6.66 13.97; F67 0.04 7.44 15.02"}, "run_times": ["search for an adatom's site with the learned potential PET-MAD and D3(BJ), 2 runs (70 atoms): 335 to 672 s each on 16 vCPUs (AMD EPYC, Intel Xeon).", "r²SCAN+rVV10 relaxation, with the learned potential PET-MAD choosing the steps, 12 runs (67 to 70 atoms): 163 to 446 s each on 16 vCPUs (AMD EPYC, AMD EPYC 9755, Intel Xeon).", "r²SCAN+rVV10 single point, with a search for lower electronic states, 16 runs (67 to 70 atoms): 659 to 1,303 s each on 16 vCPUs (AMD EPYC, AMD EPYC 9755).", "r²SCAN+rVV10 relaxations of a molecule in the DFT code, from several shapes and spins (3 atoms): 2,107 s on 8 vCPUs (Intel Xeon).", "starts for a second search with the learned potential PET-MAD and D3(BJ), 2 runs (70 atoms): 125 to 162 s each on 8 vCPUs (AMD EPYC).", "searches for saddles and their ends with a learned potential, and not DFT, 7 runs (70 atoms): 17 to 54 s each on one shared H100.", "single points on a second search's paths with the learned potential PET-MAD and D3(BJ), 2 runs (70 atoms): 36 to 53 s each on 4 vCPUs (AMD EPYC).", "search for the step's paths with the learned potential PET-MAD and D3(BJ), 2 runs (70 atoms): 655 to 827 s each on 16 vCPUs (AMD EPYC, Intel Xeon).", "r²SCAN+rVV10 search for saddles and their ends in the DFT code, with the learned potential PET-MAD choosing the steps, 2 runs (70 atoms): 2,074 to 2,308 s each on 16 vCPUs (AMD EPYC, AMD EPYC 9755).", "relaxations with the learned potential PET-MAD and D3(BJ) (67 atoms): 397 s on 8 vCPUs (AMD EPYC).", "r²SCAN+rVV10 relaxation of a molecule in the DFT code, with the learned potential PET-MAD choosing the steps, 2 runs (3 atoms): 121 to 134 s each on 8 vCPUs (AMD EPYC).", "r²SCAN+rVV10 single point of a molecule in the DFT code, with a search for lower electronic states, 2 runs (3 atoms): 55 to 69 s each on 8 vCPUs (AMD EPYC).", "rev-vdW-DF2 single point of a molecule in the DFT code, with a search for lower electronic states (3 atoms): 56 s on 8 vCPUs (AMD EPYC).", "RPBE single point of a molecule in the DFT code, with a search for lower electronic states (3 atoms): 34 s on 8 vCPUs (AMD EPYC).", "rev-vdW-DF2 single point, with a search for lower electronic states, 2 runs (70 atoms): 358 to 630 s each on 16 vCPUs (AMD EPYC, AMD EPYC 9755).", "RPBE single point, with a search for lower electronic states, 2 runs (70 atoms): 367 to 562 s each on 16 vCPUs (AMD EPYC, AMD EPYC 9755).", "rev-vdW-DF2 single points on 3 structures in the DFT code, with a search for lower electronic states (70 atoms): 884 s on 16 vCPUs (AMD EPYC).", "RPBE single points on 3 structures in the DFT code, with a search for lower electronic states (70 atoms): 1,160 s on 16 vCPUs (AMD EPYC).", "r²SCAN+rVV10 force constants by finite differences in the DFT code, 6 runs (67 to 70 atoms): 1,189 to 2,941 s each on 16 vCPUs (AMD EPYC, AMD EPYC 9755, Intel Xeon).", "r²SCAN+rVV10 force constants by finite differences in the DFT code (3 atoms): 212 s on 8 vCPUs (AMD EPYC).", "search for paths from an adatom's other sides with the learned potential PET-MAD and D3(BJ) (70 atoms): 889 s on 16 vCPUs (AMD EPYC).", "relaxations with a learned potential, and not DFT (70 atoms): 1 s on one shared H100.", "r²SCAN+rVV10 rough relaxation of a proposed saddle across its mode in the DFT code, with the learned potential PET-MAD choosing the steps (70 atoms): 182 s on 16 vCPUs (AMD EPYC 9755).", "rev-vdW-DF2 single points on 2 structures in the DFT code, with a search for lower electronic states (70 atoms): 1,064 s on 16 vCPUs (AMD EPYC 9755).", "RPBE single points on 2 structures in the DFT code, with a search for lower electronic states (70 atoms): 883 s on 16 vCPUs (Intel Xeon 6975P-C)."]}